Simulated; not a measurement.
{"formula": "YScAl6", "space_group": "P-6m2", "property": "orbital make-up of the electronic states", "method": {"name": "r²SCAN, with Löwdin's projections of the states", "program": "our DFT code", "known_error": "In our tests on 61 crystals, our DFT code and VASP agreed within 0.05 eV on a centre and 1 point on a share nine times in ten, but another choice of orbitals often changes a share by 10 to 60% of itself, and typically moves a centre by 0.1 eV, or by 0.3 for an early metal's d and 0.7 for a metal's p."}, "notes": ["Our DFT code projects the states on free atoms' orbitals, made orthogonal by Löwdin's method, and our own script averages over energy, so counts and shares are approximate.", "A shell's centre is the mean energy of the middle 80% of its filled states, over all its element's atoms, and its marks are the means around their 10% and 90% points. Its count includes its share of the bonds, so a formally empty shell has one too.", "Energies are from the Fermi level, and states are counted down to −17 eV. A shell may have gaps between its marks, so its centre is a mean and needn't be a level. Weight in a distant band can pull a mark far out, and the centre too.", "Densities of states are of both spins, and are converged to about 5%, except beside narrow peaks and in dips. Those at the Fermi level are averaged over about 0.1 eV, so beside a steep edge they take in its tail.", "The rest of the states lies in shells that aren't named, such as most elements' outer s, or in no orbital, as between the atoms. Most metals' empty p shells aren't projected on, so their neighbours' counts and shares take in part of that weight.", "The d shells of Y and Sc are wide enough to take in part of the neighbours' states, so their weight in the filled states and at the Fermi level can be too high."], "values": {"filled_shells": {"Y 4d": {"electrons_per_atom": 2.6, "centre_eV": -2.32, "lower_mark_eV": -5.5, "upper_mark_eV": -0.5}, "Sc 3d": {"electrons_per_atom": 2.0, "centre_eV": -1.84, "lower_mark_eV": -4.7, "upper_mark_eV": -0.3}, "Al 3p": {"electrons_per_atom": 2.1, "centre_eV": -3.39, "lower_mark_eV": -7.5, "upper_mark_eV": -0.8}}, "states_at_the_fermi_level_per_eV_per_atom": 0.39, "mean_states_per_eV_per_atom_in_ranges_from_the_fermi_level": {"−1.5 to 0 eV": 0.45, "−0.3 to 0 eV": 0.41, "0 to 0.3 eV": 0.37, "0 to 1.5 eV": 0.37}, "shares_at_the_fermi_level_percent": {"Al 3p": 46, "Sc 3d": 22, "Y 4d": 17, "the rest": 15}, "states_at_the_fermi_level_per_eV_per_atom_of_its_element": {"Y 4d": 0.55, "Sc 3d": 0.69, "Al 3p": 0.24}}, "structure": {"cell": {"a": 6.087, "c": 4.594}, "sites": [["Y", "1a", 0, 0, 0], ["Sc", "1d", "1/3", "2/3", 0.5], ["Al", "3j", 0.5132, 0.4868, 0], ["Al", "3k", 0.8146, 0.1854, 0.5]], "relaxed_in": "r²SCAN", "starting_structure": "a calculated one from the Open Quantum Materials Database"}, "ground_state": {"method": "r²SCAN", "program": "our DFT code", "energy_above_hull_meV_per_atom": 47, "magnetic_order": "none"}, "notes_on_the_results": {"notes": ["Within 1.5 eV of the Fermi level the density of states, per eV and atom and averaged over about 0.1 eV, is highest (0.76) at the upper end of that range. Within 1.5 eV of the Fermi level it is lowest (0.15) at +0.50 eV."]}, "run_times": {"this_property": ["Our DFT code, r²SCAN single point with density of states (8 atoms, 392 k-points, 2,366-point k-mesh for the density of states): 32 s on 4 vCPUs (AMD EPYC)."]}}